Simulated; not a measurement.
{"series": "on bare W(110): first WL₆ dissociates at its bond to L; and in this step the fragment gives L to the face", "what_changes": "the ligand L", "about": "These values are gathered from the members' own records, and the series may have further members that aren't given here. A pair of members is compared in the methods that have both. The methods disagree on it if two put it in opposite orders, each by more than any stated margin, and it's otherwise too close to tell if one is within that margin. Signs are counted likewise. A percentage is null where the mean size is within the margin. Agreement between methods doesn't show that they're right.", "quantities": [{"quantity": "the barrier from the lowest earlier minimum on the surface to the saddle, in eV", "methods_and_checks": ["Plane-wave PAW DFT on slabs in the DFT code, with no zero-point terms. A learned potential proposed the structures, r²SCAN+rVV10 converged them, and any other method is a single point on those. This sort of step hasn't been checked against measurements. Where 17 of our saddles' energies from the gas were set against experiments, mostly for small molecules on silicon and metals, r²SCAN+rVV10 was off by 0.38 eV on average (70% of their mean size), and too low in 16. On the same structures the error was 0.30 eV (55%) in rev-vdW-DF2, 0.28 eV (51%) in RPBE. RPBE has no dispersion term, so can put a state that dispersion binds, as it does a large adsorbed molecule, far too high. The methods' agreement is therefore also counted without it."], "members": [{"member": "CO", "r²SCAN+rVV10": 0.28, "rev-vdW-DF2": 0.26, "RPBE": 0.15}, {"member": "F", "r²SCAN+rVV10": 0.25, "rev-vdW-DF2": 0.23, "RPBE": 0.31}], "agreement": {"margin": 0.03, "all methods but RPBE": {"on_each_member's_sign": {"agree": 2, "disagree": 0}, "on_each_pair's_order": {"agree": 0, "disagree": 0, "too_close_to_tell": 1}}, "all methods": {"on_each_member's_sign": {"agree": 2, "disagree": 0}, "on_each_pair's_order": {"agree": 0, "disagree": 0, "too_close_to_tell": 1}}, "rev-vdW-DF2 against r²SCAN+rVV10": {"on_each_member's_sign": {"agree": 2, "disagree": 0}, "on_each_pair's_order": {"agree": 0, "disagree": 0, "too_close_to_tell": 1}, "mean_difference": -0.02, "mean_absolute_difference_as_percent_of_the_mean_size": 7.5, "mean_absolute_difference_in_changes_between_members_as_percent_of_their_mean_size": 0.0}, "RPBE against r²SCAN+rVV10": {"on_each_member's_sign": {"agree": 2, "disagree": 0}, "on_each_pair's_order": {"agree": 0, "disagree": 0, "too_close_to_tell": 1}, "mean_difference": -0.035, "mean_absolute_difference_as_percent_of_the_mean_size": 35.8, "mean_absolute_difference_in_changes_between_members_as_percent_of_their_mean_size": 633.3}}}, {"quantity": "the largest rise on the whole way from the reactants to the products, any desorption included, in eV", "methods_and_checks": ["Plane-wave PAW DFT on slabs in the DFT code, with no zero-point terms. A learned potential proposed the structures, r²SCAN+rVV10 converged them, and any other method is a single point on those. This sort of step hasn't been checked against measurements. Where 17 of our saddles' energies from the gas were set against experiments, mostly for small molecules on silicon and metals, r²SCAN+rVV10 was off by 0.38 eV on average (70% of their mean size), and too low in 16. On the same structures the error was 0.30 eV (55%) in rev-vdW-DF2, 0.28 eV (51%) in RPBE. RPBE has no dispersion term, so can put a state that dispersion binds, as it does a large adsorbed molecule, far too high. The methods' agreement is therefore also counted without it."], "members": [{"member": "CO", "r²SCAN+rVV10": 0.28, "rev-vdW-DF2": 0.26, "RPBE": 0.15}, {"member": "F", "r²SCAN+rVV10": 0.25, "rev-vdW-DF2": 0.23, "RPBE": 0.31}], "agreement": {"margin": 0.03, "all methods but RPBE": {"on_each_member's_sign": {"agree": 2, "disagree": 0}, "on_each_pair's_order": {"agree": 0, "disagree": 0, "too_close_to_tell": 1}}, "all methods": {"on_each_member's_sign": {"agree": 2, "disagree": 0}, "on_each_pair's_order": {"agree": 0, "disagree": 0, "too_close_to_tell": 1}}, "rev-vdW-DF2 against r²SCAN+rVV10": {"on_each_member's_sign": {"agree": 2, "disagree": 0}, "on_each_pair's_order": {"agree": 0, "disagree": 0, "too_close_to_tell": 1}, "mean_difference": -0.02, "mean_absolute_difference_as_percent_of_the_mean_size": 7.5, "mean_absolute_difference_in_changes_between_members_as_percent_of_their_mean_size": 0.0}, "RPBE against r²SCAN+rVV10": {"on_each_member's_sign": {"agree": 2, "disagree": 0}, "on_each_pair's_order": {"agree": 0, "disagree": 0, "too_close_to_tell": 1}, "mean_difference": -0.035, "mean_absolute_difference_as_percent_of_the_mean_size": 35.8, "mean_absolute_difference_in_changes_between_members_as_percent_of_their_mean_size": 633.3}}}, {"quantity": "the reaction energy, in eV", "methods_and_checks": ["Plane-wave PAW DFT on slabs in the DFT code, with no zero-point terms. A learned potential proposed the structures, r²SCAN+rVV10 converged them, and any other method is a single point on those. This sort of step hasn't been checked against measurements. Where 17 of our saddles' energies from the gas were set against experiments, mostly for small molecules on silicon and metals, r²SCAN+rVV10 was off by 0.38 eV on average (70% of their mean size), and too low in 16. On the same structures the error was 0.30 eV (55%) in rev-vdW-DF2, 0.28 eV (51%) in RPBE. RPBE has no dispersion term, so can put a state that dispersion binds, as it does a large adsorbed molecule, far too high. The methods' agreement is therefore also counted without it."], "members": [{"member": "CO", "r²SCAN+rVV10": -0.33, "rev-vdW-DF2": -0.23, "RPBE": -0.16}, {"member": "F", "r²SCAN+rVV10": -0.69, "rev-vdW-DF2": -0.63, "RPBE": -0.6}], "agreement": {"margin": 0.03, "all methods but RPBE": {"on_each_member's_sign": {"agree": 2, "disagree": 0}, "on_each_pair's_order": {"agree": 1, "disagree": 0}}, "all methods": {"on_each_member's_sign": {"agree": 2, "disagree": 0}, "on_each_pair's_order": {"agree": 1, "disagree": 0}}, "rev-vdW-DF2 against r²SCAN+rVV10": {"on_each_member's_sign": {"agree": 2, "disagree": 0}, "on_each_pair's_order": {"agree": 1, "disagree": 0}, "mean_difference": 0.08, "mean_absolute_difference_as_percent_of_the_mean_size": 15.7, "mean_absolute_difference_in_changes_between_members_as_percent_of_their_mean_size": 11.1}, "RPBE against r²SCAN+rVV10": {"on_each_member's_sign": {"agree": 2, "disagree": 0}, "on_each_pair's_order": {"agree": 1, "disagree": 0}, "mean_difference": 0.13, "mean_absolute_difference_as_percent_of_the_mean_size": 25.5, "mean_absolute_difference_in_changes_between_members_as_percent_of_their_mean_size": 22.2}}}]}